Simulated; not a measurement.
{"formula": "Ca4Al6CrO16", "space_group": "I-4", "property": "large polarons", "method": {"name": "r²SCAN, by Fröhlich's model and Feynman's solution of it, from the band masses, the Born charges and the vibrations at Γ", "program": "dft", "known_error": "In our tests on six simple semiconductors and halides, the electrons' coupling lay within 20% of the value that follows from measurements in five (listed by Devreese, arXiv:cond-mat/0004497) and was half of it in CuCl (whose measured phonon we took from memory), and holes, edges of d or f bands and compounds of Pb, Bi or Po weren't tested."}, "notes": ["Masses are in electron masses, at the polar phonons' energy from each band edge, and α is the Fröhlich coupling. The model leaves out short-range forces, which can trap a carrier whatever its α.", "The remaining notes are on the crystal's structure and ground state.", "In a chromate or an alkali metal's vanadate, the gap in r²SCAN can be too wide, as four were by 15 to 23% in our tests."], "caution": "Some of these results are doubtful; see the notes after them.", "structure": {"cell": {"a": 9.233, "c": 9.385}, "sites": [["Ca", "8g", 0.2078, 0.2608, 0.0246], ["Al", "2a", 0, 0, 0], ["Al", "2b", 0, 0, 0.5], ["Al", "8g", 0.0142, 0.2482, 0.7449], ["Cr", "2c", 0, 0.5, 0.25], ["O", "8g", -0.0135, 0.6446, 0.1493], ["O", "8g", 0.0229, 0.8419, 0.9042], ["O", "8g", 0.0692, 0.1484, 0.5963], ["O", "8g", 0.1481, 0.6647, 0.7039]], "relaxed_in": "r²SCAN", "starting_structure": "a calculated one from the Materials Project"}, "values": {"electron_frohlich_coupling": 13.6, "electron_polaron_binding_meV": null, "electron_polaron_mass_m_e": null, "hole_frohlich_coupling": 15.3, "hole_polaron_binding_meV": null, "hole_polaron_mass_m_e": null, "mean_longitudinal_polar_phonon_meV": 47}, "ground_state": {"method": "r²SCAN", "program": "dft", "energy_above_hull_meV_per_atom": 22, "magnetic_order": "none"}, "notes_on_the_results": {"notes": ["ε∞ is 2.66 and ε₀ is 7.99, and 1/ε∞ − 1/ε₀, as a mean over directions, is 0.251. The longitudinal polar modes that screen most lie between 12 and 122 meV. One mean stands for them only roughly.", "Electrons, at Γ: the conductivity mass is 7.7, and α uses ⟨√m⟩² = 8.2. Summed over the polar modes, α is 13.64, and with a mean phonon of 47 meV the length √(ħ/2mω) is 3.2 Å. The polaron is bound by 1050 meV, and its mass is 4100. The polaron's binding and mass count as no value, since so strongly coupled a carrier may well trap itself and hop, which a large polaron's model doesn't describe.", "Holes, at Γ: the conductivity mass is 10, and α uses ⟨√m⟩² = 10. Summed over the polar modes, α is 15.31, and with a mean phonon of 47 meV the length √(ħ/2mω) is 2.8 Å. The polaron is bound by 1290 meV, and its mass is 9000. The polaron's binding and mass count as no value, since so strongly coupled a carrier may well trap itself and hop, which a large polaron's model doesn't describe."]}, "run_times": {"this_property": ["r²SCAN DFPT Γ-point phonons, permittivity and Born charges with their ground state (27 atoms, 3×3×3 k-mesh, further k-points of its own for the field's response): 52 s on 16 vCPUs (AMD EPYC).", "r²SCAN single point with band energies (27 atoms, 3×3×3 k-mesh, bands at 49 k-points): 19 s on 16 vCPUs (AMD EPYC).", "Together these used 19 vCPU-minutes."]}}